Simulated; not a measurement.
{"formula": "Sn2GeTe3", "space_group": "Pm", "property": "electric field gradients and quadrupole couplings", "method": {"name": "r²SCAN+rVV10", "program": "dft", "known_error": "In our tests on 74 crystals, 83 quadrupole couplings of various elements lay typically 10% from the measured ones, and within 25% four times in five, though small ones can be far off."}, "notes": ["The gradients are for atoms at rest. Vzz is the tensor's principal value of largest size. A coupling is the size of eQVzz/h, for the isotope's tabulated quadrupole moment Q (Stone, IAEA, INDC(NDS)-0833, 2021). A site's number counts its element's sites in the structure's order.", "Spin–orbit coupling is left out, which can move the gradients at and beside Sn and Te. In our tests it moved some heavy elements' by next to nothing, and Bi's in Bi₂Se₃ by over half.", "The remaining notes are on the crystal's structure and ground state.", "The ground state's band edges weren't searched for again with spin–orbit coupling, so its gap with that may be too wide. The ground state's two gaps alone don't show whether spin–orbit coupling has inverted the bands."], "caution": "Some of these results are doubtful; see the notes after them.", "values": {"sites": {"Sn1": {"Vzz_1e21_V_per_m2": -1.05, "asymmetry": 0.16}, "Sn2": {"Vzz_1e21_V_per_m2": -1.04, "asymmetry": 0.01}, "Sn3": {"Vzz_1e21_V_per_m2": -0.93, "asymmetry": 0.1}, "Sn4": {"Vzz_1e21_V_per_m2": -0.52, "asymmetry": 0.81}, "Sn5": {"Vzz_1e21_V_per_m2": -0.77, "asymmetry": 0.55}, "Sn6": {"Vzz_1e21_V_per_m2": -0.84, "asymmetry": 0.08}, "Sn7": {"Vzz_1e21_V_per_m2": -2.12, "asymmetry": 0.04}, "Sn8": {"Vzz_1e21_V_per_m2": -2.41, "asymmetry": 0.03}, "Ge1": {"Vzz_1e21_V_per_m2": -2.14, "asymmetry": 0.24, "Vzz_axis": "at 26° to its shortest bond (to Te)", "isotope": "73Ge", "quadrupole_coupling_size_MHz": 10.1, "highest_NQR_line_MHz": 1.68}, "Ge2": {"Vzz_1e21_V_per_m2": -1.69, "asymmetry": 0.02, "Vzz_axis": "at 57° to its shortest bond (to Te)", "isotope": "73Ge", "quadrupole_coupling_size_MHz": 7.99, "highest_NQR_line_MHz": 1.33}, "Ge3": {"Vzz_1e21_V_per_m2": -1.75, "asymmetry": 0.01, "Vzz_axis": "at 56° to its shortest bond (to Te)", "isotope": "73Ge", "quadrupole_coupling_size_MHz": 8.28, "highest_NQR_line_MHz": 1.38}, "Ge4": {"Vzz_1e21_V_per_m2": -2.44, "asymmetry": 0.16, "Vzz_axis": "at 43° to its shortest bond (to Te)", "isotope": "73Ge", "quadrupole_coupling_size_MHz": 11.6, "highest_NQR_line_MHz": 1.92}, "Te1": {"Vzz_1e21_V_per_m2": 1.26, "asymmetry": 0.21}, "Te2": {"Vzz_1e21_V_per_m2": 1.77, "asymmetry": 0.11}, "Te3": {"Vzz_1e21_V_per_m2": -6.12, "asymmetry": 0.81}, "Te4": {"Vzz_1e21_V_per_m2": 8.95, "asymmetry": 0.31}, "Te5": {"Vzz_1e21_V_per_m2": 8.43, "asymmetry": 0.44}, "Te6": {"Vzz_1e21_V_per_m2": 8.31, "asymmetry": 0.54}, "Te7": {"Vzz_1e21_V_per_m2": 5.7, "asymmetry": 0.37}, "Te8": {"Vzz_1e21_V_per_m2": 1.88, "asymmetry": 0.12}, "Te9": {"Vzz_1e21_V_per_m2": 1.24, "asymmetry": 0.48}, "Te10": {"Vzz_1e21_V_per_m2": 4.65, "asymmetry": 0.29}, "Te11": {"Vzz_1e21_V_per_m2": 5.93, "asymmetry": 0.03}, "Te12": {"Vzz_1e21_V_per_m2": 4.58, "asymmetry": 0.02}}}, "structure": {"cell": {"a": 12.523, "b": 4.368, "c": 13.471, "beta": 91.91}, "sites": [["Sn", "1a", 0, 0, 0], ["Sn", "1a", 0.0003, 0, 0.6657], ["Sn", "1a", 0.0038, 0, 0.3346], ["Sn", "1a", 0.5011, 0, 0.6713], ["Sn", "1a", 0.5035, 0, 0.0046], ["Sn", "1a", 0.5062, 0, 0.3382], ["Sn", "1b", 0.2552, 0.5, 0.8269], ["Sn", "1b", 0.2573, 0.5, 0.1689], ["Ge", "1b", 0.2661, 0.5, 0.4959], ["Ge", "1b", 0.758, 0.5, 0.8208], ["Ge", "1b", 0.7598, 0.5, 0.1554], ["Ge", "1b", 0.7633, 0.5, 0.4884], ["Te", "1a", 0.2434, 0, 0.67], ["Te", "1a", 0.2441, 0, 0.0126], ["Te", "1a", 0.2476, 0, 0.3556], ["Te", "1a", 0.7442, 0, 0.684], ["Te", "1a", 0.7457, 0, 0.0186], ["Te", "1a", 0.7482, 0, 0.3516], ["Te", "1b", 0.4903, 0.5, 0.513], ["Te", "1b", 0.4973, 0.5, 0.8465], ["Te", "1b", 0.4996, 0.5, 0.1806], ["Te", "1b", 0.9851, 0.5, 0.8421], ["Te", "1b", 0.9873, 0.5, 0.1763], ["Te", "1b", 0.9871, 0.5, 0.5087]], "relaxed_in": "r²SCAN+rVV10", "starting_structure": "a calculated one from the Alexandria database"}, "ground_state": {"method": "r²SCAN+rVV10", "program": "dft", "energy_above_hull_meV_per_atom": 24, "magnetic_order": "none"}, "notes_on_the_results": {"notes": ["By Löwdin's projections, Ge1's p orbital along the axis of Vzz holds 0.75 electrons, and the two across it 0.71 each on average; Ge3's p orbital along the axis of Vzz holds 0.76 electrons, and the two across it 0.70 each on average; Ge4's p orbital along the axis of Vzz holds 0.77 electrons, and the two across it 0.70 each on average. These counts move charge from anions to cations, so they compare only between sites with like neighbours, and to about 0.03 electron. In our tests an imbalance of under 0.2 electron followed the gradient poorly.", "Where the asymmetry is near 1, Vzz's sign and axis say little.", "The remaining notes are on the crystal's structure and ground state.", "In r²SCAN+rVV10, a gap as narrow as this crystal's is often half the real one, or less."]}, "run_times": {"this_property": ["r²SCAN+rVV10 single point with electric field gradients (24 atoms, 60 k-points): 50 s on 16 vCPUs (Intel Xeon).", "r²SCAN+rVV10 single point (24 atoms, 60 k-points): 92 s on 16 vCPUs (Intel Xeon).", "Together these used 38 vCPU-minutes."]}}